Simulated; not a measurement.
{"formula": "Cu2In2TeS3", "space_group": "C2", "property": "infrared spectrum", "method": {"name": "r²SCAN, from the harmonic vibrations at Γ and the Born charges", "program": "dft", "known_error": "In our tests of r²SCAN on 200 measured infrared and Raman lines of 41 crystals, half of the frequencies were within 1.6% and nine in ten within 7%, soft ones worst, but no intensity was compared with a measurement."}, "notes": ["By symmetry, the optical modes are 10A + 11B, seen in both Raman and infrared spectra.", "The lines are at their harmonic, transverse frequencies. Stability away from Γ wasn't calculated. Intensities are areas, averaged over directions and for a mole of the formula as it's written. A relative one has the largest as 100. Brackets give the direction of the field that is absorbed. Only the main shares of the kinetic energy are given. A line with no motion named may still stretch bonds.", "The remaining notes are on the crystal's structure and ground state.", "The ground state's two gaps alone don't show whether spin–orbit coupling has inverted the bands.", "r²SCAN puts Cu's and Ag's filled d levels too high, so such a compound's gap is typically 0.6 to 1.1 eV too narrow, and can close."], "caution": "Some of these results are doubtful; see the notes after them.", "structure": {"cell": {"a": 12.778, "b": 5.715, "c": 5.678, "beta": 116.22}, "sites": [["Cu", "4c", 0.1382, 0, 0.415], ["In", "4c", 0.1297, 0.4597, 0.8648], ["Te", "2a", 0, 0.7695, 0], ["S", "2b", 0, 0.1974, 0.5], ["S", "4c", 0.2498, 0.7282, 0.7255]], "relaxed_in": "r²SCAN", "starting_structure": "a calculated one from the Open Quantum Materials Database"}, "values": {"infrared_active_lines": 21, "strongest_line_cm-1": 302, "its_intensity_km_per_mol": 318, "total_intensity_km_per_mol": 1914, "highest_polar_longitudinal_frequency_cm-1": 322, "lines": [{"frequency_cm-1": 65, "symmetry": "B (⊥ b)", "relative_intensity": 0, "raman_active": true, "kinetic_energy": "Cu 45%, In 29%, Te 18%"}, {"frequency_cm-1": 66, "symmetry": "A (∥ b)", "relative_intensity": 0, "raman_active": true, "kinetic_energy": "Cu 41%, In 35%"}, {"frequency_cm-1": 73, "symmetry": "B (⊥ b)", "relative_intensity": 1, "raman_active": true, "kinetic_energy": "Cu 43%, In 30%, Te 19%"}, {"frequency_cm-1": 77, "symmetry": "B (⊥ b)", "relative_intensity": 2, "raman_active": true, "kinetic_energy": "In 50%, Cu 32%"}, {"frequency_cm-1": 84, "symmetry": "A (∥ b)", "relative_intensity": 0, "raman_active": true, "kinetic_energy": "In 46%, Cu 42%"}, {"frequency_cm-1": 88, "symmetry": "A (∥ b)", "relative_intensity": 0, "raman_active": true, "kinetic_energy": "In 45%, Cu 40%"}, {"frequency_cm-1": 127, "symmetry": "A (∥ b)", "relative_intensity": 0, "raman_active": true, "kinetic_energy": "Cu 82%"}, {"frequency_cm-1": 136, "symmetry": "B (⊥ b)", "relative_intensity": 0, "raman_active": true, "kinetic_energy": "Cu 66%, In 31%"}, {"frequency_cm-1": 150, "symmetry": "A (∥ b)", "relative_intensity": 0, "raman_active": true, "kinetic_energy": "Cu 56%, In 41%"}, {"frequency_cm-1": 151, "symmetry": "B (⊥ b)", "relative_intensity": 14, "raman_active": true, "kinetic_energy": "Te 52%, Cu 47%"}, {"frequency_cm-1": 174, "symmetry": "B (⊥ b)", "relative_intensity": 46, "raman_active": true, "kinetic_energy": "Te 54%, In 43%"}, {"frequency_cm-1": 178, "symmetry": "A (∥ b)", "relative_intensity": 16, "raman_active": true, "kinetic_energy": "Te 49%, In 47%"}, {"frequency_cm-1": 239, "symmetry": "B (⊥ b)", "relative_intensity": 84, "raman_active": true, "kinetic_energy": "S 77%, Cu 16%", "motion": "stretches Cu–S"}, {"frequency_cm-1": 242, "symmetry": "A (∥ b)", "relative_intensity": 98, "raman_active": true, "kinetic_energy": "S 81%", "motion": "stretches Cu–S"}, {"frequency_cm-1": 258, "symmetry": "B (⊥ b)", "relative_intensity": 62, "raman_active": true, "kinetic_energy": "S 91%", "motion": "stretches Cu–S"}, {"frequency_cm-1": 275, "symmetry": "A (∥ b)", "relative_intensity": 18, "raman_active": true, "kinetic_energy": "S 94%"}, {"frequency_cm-1": 277, "symmetry": "B (⊥ b)", "relative_intensity": 56, "raman_active": true, "kinetic_energy": "S 84%", "motion": "stretches Cu–S"}, {"frequency_cm-1": 288, "symmetry": "A (∥ b)", "relative_intensity": 66, "raman_active": true, "kinetic_energy": "S 88%"}, {"frequency_cm-1": 294, "symmetry": "B (⊥ b)", "relative_intensity": 32, "raman_active": true, "kinetic_energy": "S 96%"}, {"frequency_cm-1": 300, "symmetry": "A (∥ b)", "relative_intensity": 6, "raman_active": true, "kinetic_energy": "S 85%"}, {"frequency_cm-1": 302, "symmetry": "B (⊥ b)", "relative_intensity": 100, "raman_active": true, "kinetic_energy": "S 88%"}]}, "ground_state": {"method": "r²SCAN", "program": "dft", "energy_above_hull_meV_per_atom": 29, "magnetic_order": "none"}, "notes_on_the_results": {"notes": ["The second strongest line, at 242 cm⁻¹, is 98% as strong as the strongest, so a small error could make them change places.", "The Born charges, as means over directions and each element's atoms, are 0.91 for Cu, 2.93 for In, −1.34 for Te and −2.11 for S.", "Spin–orbit coupling may invert the bands, and these values, which leave it out, could then be far off."]}, "run_times": {"this_property": ["r²SCAN DFPT Γ-point phonons, permittivity and Born charges with their ground state (8 atoms, 200 k-points, 9×9×9 k-mesh for the density and further k-points of its own for the field's response): 3.7 min on 16 vCPUs (AMD EPYC)."]}}